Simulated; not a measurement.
{"formula": "SiH", "space_group": "P-3m1", "property": "effective masses", "method": {"name": "r²SCAN+rVV10 without spin–orbit coupling or phonons, as the bare bands' conductivity masses, averaged over each edge's carriers at 300 K", "program": "The DFT code and BoltzTraP2 26.3.1", "known_error": "In our tests against HSE06 with spin–orbit coupling, r²SCAN's mean masses were 8% off for the electrons of 12 semiconductors and 13% off for the holes of nine, which were mostly too light."}, "notes": ["A carrier's mass is the harmonic mean over directions.", "The distance to the next band is the least at one k-point, among the states within 0.1 eV of the edge.", "Coordinates of k are in the reciprocal axes of the conventional cell.", "The remaining notes are on the crystal's structure and ground state.", "The gap in r²SCAN+rVV10 is typically 20 to 30% too narrow, by our tests."], "structure": {"cell": {"a": 3.869, "c": 4.992}, "sites": [["Si", "2d", "1/3", "2/3", 0.0717], ["H", "2d", "1/3", "2/3", 0.3706]], "relaxed_in": "r²SCAN+rVV10", "starting_structure": "a measured one from the Crystallography Open Database"}, "values": {"electron_mass_mₑ": 0.31, "electron_masses_by_direction_mₑ": {"in the ab plane": 0.22, "along c": 1.9}, "electron_density_of_states_mass_mₑ": 2.0, "effective_density_of_conduction_states_at_300_K_per_cm3": 7.2e+19, "conduction_bottom_at": "near k = (0, 0.43, 0.15)", "distance_to_the_next_conduction_band_eV": 1.2, "hole_mass_mₑ": 0.5, "hole_masses_by_direction_mₑ": {"in the ab plane": 0.34, "along c": 21}, "hole_density_of_states_mass_mₑ": 1.8, "effective_density_of_valence_states_at_300_K_per_cm3": 6.1e+19, "valence_top_at": "A", "distance_to_the_next_valence_band_eV": 0.0}, "ground_state": {"method": "r²SCAN+rVV10", "program": "dft", "energy_above_hull_meV_per_atom": 49, "magnetic_order": "none"}, "notes_on_the_results": {"notes": ["Two bands meet at the valence top.", "The remaining notes are on the crystal's structure and ground state.", "Its volume ends 6% smaller and its cell's c ends 8% shorter than in the measured structure from which it began. The calculation leaves out thermal and zero-point expansion."]}, "run_times": {"this_property": ["r²SCAN+rVV10 single point with band energies, 6 runs (4 atoms, 144 k-points): from 4 s (bands at 1 k-point) to 7 s (bands at 275 k-points) on 4 vCPUs (AMD EPYC), summing to 34 s.", "BoltzTraP2, band interpolation and Boltzmann transport (4 atoms, 3 bands, 591 irreducible k-points): 10 s on 4 vCPUs (AMD EPYC).", "Together these used 2.9 vCPU-minutes."]}}